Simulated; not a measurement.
{"formula": "Zr3Pd4P4", "space_group": "Pm", "property": "optical response and colour of a metal", "method": {"name": "r²SCAN", "program": "dft", "known_error": "In our tests on 21 metals, its reflectance near 633 nm missed the measured one by 4 percentage points in the median, but by 19 to 28 in copper, TiN and AuAl₂, and in an earlier test by 38 in VN."}, "notes": ["The spectrum is that of independent particles, without local fields or spin–orbit coupling. The free electrons' damping isn't calculated, but taken as 0.1 eV. The transitions between bands are smeared by 0.1 eV, and their lifetimes, which would smooth peaks and dips, are left out.", "A reflectance is a flat surface's at normal incidence, and the colour is that of its mirror reflection in daylight. They and ε are means over polarisations. The film is free-standing and has that mean ε, and the sunlight is AM1.5G. The sphere is far smaller than the wavelength, and a value for a range is a mean over photon energy."], "caution": "Some of these results are doubtful; see the notes after them.", "values": {"unscreened_plasma_energy_of_free_electrons_eV": null, "polarisation_of_plasmon_and_onset": "none, as they are those of the mean ε", "lowest_plasmon_eV": null, "interband_onset_eV": null, "reflectance_percent": {"450 nm": 46, "550 nm": 50, "633 nm": 51, "650 nm": 50}, "permittivity_at_633_nm": {"ε1": 10, "ε2": 22}, "interband_ε2": {"0.5 eV": 18, "0.75 eV": 22, "1 eV": 26, "1.25 eV": 24, "1.5 eV": 25, "2 eV": 22, "3 eV": 15, "5 eV": 8.4}, "colour_CIELAB": {"L*": 76, "a*": 1, "b*": 4, "C*": 4}, "sunlight_absorbed_by_an_opaque_piece_percent": 49, "daylight_through_a_10_nm_film_percent": 22, "width_of_hyperbolic_range_eV": 0.0, "absorption_of_a_small_sphere_in_water_um2_per_um3": {"400 to 700 nm": 12, "700 to 1350 nm": 3.7}, "mean_interband_ε2_from_800_to_2500_nm": 24}, "structure": {"cell": {"a": 6.529, "b": 3.813, "c": 7.462, "beta": 90.28}, "sites": [["Zr", "1a", 0, 0, 0], ["Zr", "1a", 0.4964, 0, 0.1473], ["Zr", "1b", 0.5645, 0.5, 0.5168], ["Pd", "1a", 0.3859, 0, 0.7678], ["Pd", "1a", 0.887, 0, 0.3948], ["Pd", "1b", 0.1787, 0.5, 0.2771], ["Pd", "1b", 0.6758, 0.5, 0.8894], ["P", "1a", 0.284, 0, 0.4551], ["P", "1a", 0.7925, 0, 0.7044], ["P", "1b", 0.2788, 0.5, 0.9574], ["P", "1b", 0.7868, 0.5, 0.2045]], "relaxed_in": "r²SCAN", "starting_structure": "a guess, made by putting other elements into a known structure and scaling its cell"}, "ground_state": {"method": "r²SCAN", "program": "dft", "energy_above_hull_meV_per_atom": 12, "magnetic_order": "none"}, "notes_on_the_results": {"notes": ["In this method it is a semimetal, whose few free carriers depend on how the Fermi level is smeared. Their plasma energy comes out about 1.2 eV (1.5 at 29° from a, 1.1 along b and 1.0 at 29° from c), which is too rough to count as a value, and the plasmon gets none either.", "Up to 8 eV, the mean ε₂ of the transitions between bands has a local peak of 27 at 1.1 eV. It is already over 1 at 0.3 eV, the lowest energy that is looked at, so no onset is given.", "At 633 nm, depending on the polarisation, the reflectance runs from 49 to 53%, a contrast of 4 points.", "The absorption of a small sphere of it in water has no strong, clear peak between 0.5 and 5 eV, but rises to 53 μm² per μm³ by 5 eV. The sphere's plasmon needs ε₁ near −3.5 and a small ε₂.", "From 3.57 eV to 5.36 eV, ε₁ is negative for one polarisation and positive for another, and that is the widest of several such stretches. But to count as hyperbolic it has to be larger in size than ε₂ in both, and no such range is 0.05 eV wide. Within that stretch it comes nearest at 4.32 eV, where ε is −1.6 + 11i at 15° from c and 1.5 + 9.7i at 15° from a."]}, "run_times": {"this_property": ["r²SCAN single point with independent-particle optics (11 atoms, 320 k-points, 160-point k-mesh for the optics, 156 bands, k·p interpolation between the k-points): 48 s on 16 vCPUs (AMD EPYC)."]}}